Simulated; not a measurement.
{"material": "amorphous SiO₂/largely crystalline HfO₂ with an oxide layer of 50% B and 50% P", "family": "dipole layers between amorphous silica and largely crystalline hafnia", "design": {"dopant": "P", "codopant": "B", "share": 50}, "added_cations_1e14_per_cm2": {"B": 3.63, "P": 3.63}, "method": "Learned potentials made this structure. NEP89 quenched the two films, and PET-MAD relaxed them, and then, with every mass set to 25 u, melted the middle of the stack at 5000 K, held it at 3200 K for 4.5 ps, cooled it to 1400 K in 9 ps and then to 100 K, and relaxed it. r²SCAN at 500 eV (PAW, Γ point, dipole correction) then relaxed it for up to 12 steps, towards 0.12 eV/Å. Atoms tagged 0 stayed where the potentials put them, and those tagged 2 moved as one body. The undoped stacks' and crystalline oxides' values were calculated beforehand in the DFT code, with the same PAW files. A threshold shift is the vacuum step of a blank, which is the same stack with a layer of HfO₂, less this stack's. In trials with P alone, no chain of bonds joined the silica to the hafnia in 3 of 16 cells. The shift of such a cell is that of two separate faces with the oxide between them, and not of a bonded gate stack.", "check_against_measurements": "This method missed its check: for six elements, differences between mean shifts were 0.32 V off, where 0.25 was allowed and predicting no change gives 0.44. That supports a large change's direction, and not its size. The other quantities are unchecked. No measured shift was compared for B. No measured shift was compared for P.", "limits": "There is no silicon channel, gate metal or fixed charge, and the layer was put at the interface by hand. The potentials have no explicit long-range electrostatics. PET-MAD's energies favour large dipoles more than r²SCAN's do, so it probably exaggerates differences between layers. The slab's free faces can set its gap. The melt's height is fixed by an assumed volume for each oxide, which the added thickness mostly repeats.", "note": "This is one small glass. Its step scatters from glass to glass by 0.6 to 1.2 V, depending on the layer, so only the mean of many is a prediction. A state's shares are as the DFT code divides it among the atoms, and another division would give other shares.", "zero_of_the_shifts": "The blank only adds HfO₂ to HfO₂, which should shift nothing, yet its vacuum step lies 0.26 ± 0.05 V from that of the stack with no layer, for an unknown cause. So the zero of these shifts is unsure by about that much, and those from the blank were mostly more negative than the measured ones.", "threshold_shift_of_all_cells_V": {"mean": -0.343, "standard_error": 0.113, "cells": 126, "mean_from_the_stack_with_no_layer": -0.078}, "r2SCAN": {"vacuum_step_hafnia_less_silica_eV": -0.232, "slab_gap_eV": 4.146, "highest_filled_state_shares": {"O": 0.96, "Si": 0.0, "Hf": 0.04, "P": 0.0, "B": 0.0}, "lowest_empty_state_shares": {"O": 0.4, "Si": 0.0, "Hf": 0.59, "P": 0.0, "B": 0.0}, "threshold_shift_V": -1.47, "largest_force_left_eV_per_angstrom": 0.118, "dopants": {"B": {"effective_coordination_number": 2.67, "oxygen_bond_angstrom": 1.334, "share_of_its_oxygens_on_Si": 0.1, "share_of_its_oxygens_on_Hf": 0.6}, "P": {"effective_coordination_number": 3.94, "oxygen_bond_angstrom": 1.534, "share_of_its_oxygens_on_Si": 0.25, "share_of_its_oxygens_on_Hf": 0.56}}, "Si_O_Si_bridges": 45, "oxygens_on_one_Si": 6, "O_O_bonds": 0}, "structure_from_the_learned_potentials": {"cell_angstrom": [10.5, 10.5, 29.0], "elements": "O O O O O Si Si Si Si O Si Si O O O O O O O O Si Si O O Si Si O O O O Si O O Si Si O O Si O O Si Si Si Si O Si O O O O O O Si Si O O O Si O O O O O Si O O O O O Si O O Hf O Hf Hf Hf Hf O O O O O O O O O O O Hf O O O O O O O O O O O O O O Hf Hf Hf O O O O O Hf Hf Hf O O O O O Hf Hf Hf Hf Hf Hf O Hf O Hf Hf O O O O O Hf Hf O O Hf O O O P B O P P O B O P O O O O O O O B O B O O O O O", "tags": "011010011110010011100101011000111100001111111011100001110000000000111001221111211121211221222121121212211212212121211212122122221122111121222112111111111111111111111111", "positions_angstrom": [[1.5, 6.109, 8.414], [9.665, 1.719, 11.961], [1.085, 10.268, 12.494], [9.453, 1.032, 5.087], [0.144, 7.739, 12.203], [4.208, 8.184, 6.092], [9.647, 2.476, 5.882], [9.741, 7.499, 10.901], [1.375, 8.664, 12.77], [4.023, 9.537, 10.518], [7.07, 4.213, 9.332], [3.072, 6.487, 8.281], [7.533, 4.379, 7.784], [0.184, 3.086, 9.978], [8.498, 3.562, 5.469], [2.8, 2.696, 7.406], [2.154, 1.405, 9.647], [1.644, 2.32, 12.025], [5.446, 7.516, 11.448], [9.347, 2.106, 7.445], [7.524, 4.675, 6.197], [9.362, 2.226, 10.431], [7.769, 8.031, 7.526], [2.812, 3.861, 10.15], [6.704, 9.218, 7.556], [0.15, 6.93, 8.768], [8.157, 7.613, 11.303], [3.265, 4.152, 5.322], [8.193, 6.123, 5.813], [9.105, 8.671, 5.286], [1.674, 2.711, 10.468], [0.314, 2.626, 16.606], [9.161, 0.83, 9.595], [4.338, 3.619, 10.596], [9.963, 10.041, 5.599], [0.976, 9.902, 5.079], [5.645, 8.907, 6.371], [2.952, 1.328, 8.271], [6.129, 0.702, 10.762], [5.173, 4.429, 14.098], [6.83, 6.7, 11.268], [3.927, 7.972, 10.964], [0.573, 1.301, 12.724], [5.716, 1.621, 12.039], [9.86, 6.103, 9.972], [2.338, 2.895, 5.85], [7.187, 0.044, 15.225], [3.569, 6.884, 9.795], [6.923, 5.688, 10.009], [3.351, 7.867, 7.446], [0.69, 3.065, 5.718], [9.98, 10.101, 7.221], [4.397, 5.188, 5.96], [5.154, 10.365, 9.719], [6.002, 9.191, 9.006], [4.319, 2.251, 11.488], [5.934, 4.643, 5.757], [2.359, 10.478, 5.694], [3.961, 5.355, 7.529], [3.424, 9.337, 5.272], [2.252, 0.192, 7.327], [2.692, 1.472, 5.1], [4.458, 0.77, 8.535], [8.807, 7.499, 6.419], [10.143, 7.243, 7.282], [4.354, 6.725, 5.346], [10.497, 8.329, 9.662], [8.088, 3.217, 10.131], [5.527, 3.602, 9.493], [9.003, 0.622, 8.002], [7.481, 0.161, 7.573], [2.75, 8.058, 12.08], [3.913, 4.904, 23.492], [5.063, 3.152, 23.917], [7.704, 8.445, 19.742], [4.162, 7.24, 17.133], [0.213, 3.13, 18.624], [8.206, 7.455, 16.613], [10.313, 3.162, 23.921], [2.167, 7.812, 17.608], [3.752, 6.434, 19.201], [7.001, 4.487, 18.052], [2.621, 3.16, 23.867], [6.135, 6.468, 17.097], [5.383, 4.904, 22.103], [8.866, 2.677, 19.215], [9.262, 9.311, 15.828], [5.382, 8.405, 22.1], [10.309, 10.161, 23.916], [2.812, 4.69, 19.697], [7.867, 10.16, 23.866], [7.909, 8.409, 21.909], [5.384, 1.407, 22.098], [1.358, 6.798, 20.175], [2.618, 10.157, 23.863], [9.773, 4.937, 19.153], [3.907, 5.961, 15.516], [2.662, 1.412, 21.908], [1.367, 3.3, 20.249], [2.66, 8.411, 21.904], [0.438, 1.069, 18.758], [5.06, 10.156, 23.913], [5.058, 6.654, 23.915], [1.519, 4.862, 18.123], [5.402, 10.064, 17.513], [1.248, 10.162, 22.39], [4.306, 2.28, 17.235], [7.911, 4.908, 21.911], [10.309, 6.658, 23.917], [4.514, 8.737, 18.791], [7.866, 6.662, 23.866], [7.168, 8.905, 17.813], [6.502, 3.156, 22.391], [7.379, 1.503, 19.716], [1.251, 3.162, 22.392], [6.206, 1.44, 18.116], [6.882, 6.63, 20.265], [7.913, 1.411, 21.91], [6.629, 10.127, 20.253], [7.87, 3.16, 23.868], [0.332, 6.518, 18.392], [3.911, 8.405, 23.489], [9.161, 8.409, 23.494], [7.87, 4.82, 19.773], [6.497, 6.656, 22.392], [9.164, 4.908, 23.495], [2.617, 6.661, 23.859], [3.916, 1.406, 23.492], [8.853, 7.156, 18.646], [0.835, 8.836, 16.174], [6.499, 10.157, 22.391], [0.132, 8.411, 22.104], [8.274, 5.556, 15.808], [6.63, 3.237, 20.348], [9.236, 10.088, 19.901], [3.959, 3.475, 18.772], [9.165, 1.411, 23.495], [2.851, 8.214, 19.746], [0.134, 1.415, 22.104], [2.662, 4.906, 21.906], [1.246, 6.66, 22.388], [0.141, 9.109, 18.17], [1.459, 8.452, 14.361], [0.132, 4.91, 22.102], [0.138, 10.189, 19.245], [6.207, 5.098, 17.208], [5.22, 1.125, 15.708], [5.856, 4.48, 12.748], [1.261, 1.792, 15.748], [8.814, 9.888, 13.349], [6.064, 0.719, 14.761], [1.298, 0.308, 16.133], [8.225, 9.486, 14.626], [0.661, 1.797, 14.289], [4.667, 8.8, 16.165], [1.336, 9.775, 20.179], [2.666, 2.407, 15.87], [5.365, 4.294, 16.391], [10.288, 7.079, 16.512], [6.865, 5.627, 12.614], [4.743, 4.974, 15.333], [6.486, 3.115, 12.382], [8.211, 4.403, 15.252], [4.734, 4.782, 11.71], [8.044, 3.318, 14.695], [7.493, 8.125, 14.782], [5.809, 0.823, 13.402], [3.718, 0.612, 17.902]]}, "structure_after_r2SCAN": {"cell_angstrom": [10.5, 10.5, 29.0], "elements": "O O O O O Si Si Si Si O Si Si O O O O O O O O Si Si O O Si Si O O O O Si O O Si Si O O Si O O Si Si Si Si O Si O O O O O O Si Si O O O Si O O O O O Si O O O O O Si O O Hf O Hf Hf Hf Hf O O O O O O O O O O O Hf O O O O O O O O O O O O O O Hf Hf Hf O O O O O Hf Hf Hf O O O O O Hf Hf Hf Hf Hf Hf O Hf O Hf Hf O O O O O Hf Hf O O Hf O O O P B O P P O B O P O O O O O O O B O B O O O O O", "tags": "011010011110010011100101011000111100001111111011100001110000000000111001221111211121211221222121121212211212212121211212122122221122111121222112111111111111111111111111", "positions_angstrom": [[1.5, 6.109, 8.414], [9.597, 1.644, 11.952], [0.981, 10.125, 12.438], [9.453, 1.032, 5.087], [0.121, 7.572, 12.169], [4.208, 8.184, 6.092], [9.647, 2.476, 5.882], [9.692, 7.403, 10.884], [1.317, 8.538, 12.742], [4.002, 9.497, 10.499], [7.028, 4.173, 9.317], [3.072, 6.487, 8.281], [7.533, 4.379, 7.784], [0.136, 3.048, 10.002], [8.498, 3.562, 5.469], [2.8, 2.696, 7.406], [2.113, 1.374, 9.618], [1.596, 2.183, 12.01], [5.416, 7.476, 11.46], [9.347, 2.106, 7.445], [7.524, 4.675, 6.197], [9.313, 2.19, 10.439], [7.769, 8.031, 7.526], [2.75, 3.815, 10.147], [6.704, 9.218, 7.556], [0.131, 6.897, 8.765], [8.12, 7.516, 11.296], [3.265, 4.152, 5.322], [8.193, 6.123, 5.813], [9.105, 8.671, 5.286], [1.627, 2.653, 10.477], [0.06, 2.327, 16.534], [9.15, 0.8, 9.588], [4.29, 3.57, 10.541], [9.963, 10.041, 5.599], [0.976, 9.902, 5.079], [5.645, 8.907, 6.371], [2.952, 1.328, 8.271], [6.106, 0.66, 10.753], [5.06, 4.343, 14.03], [6.78, 6.63, 11.287], [3.907, 7.937, 10.965], [0.5, 1.166, 12.68], [5.64, 1.563, 12.021], [9.825, 6.032, 9.923], [2.338, 2.895, 5.85], [6.98, -0.204, 15.116], [3.58, 6.854, 9.786], [6.867, 5.634, 10.011], [3.351, 7.867, 7.446], [0.69, 3.065, 5.718], [9.98, 10.101, 7.221], [4.397, 5.188, 5.96], [5.133, 10.334, 9.712], [5.988, 9.171, 8.993], [4.265, 2.197, 11.418], [5.934, 4.643, 5.757], [2.359, 10.478, 5.694], [3.961, 5.355, 7.529], [3.424, 9.337, 5.272], [2.252, 0.192, 7.327], [2.692, 1.472, 5.1], [4.458, 0.77, 8.535], [8.807, 7.499, 6.419], [10.143, 7.243, 7.282], [4.354, 6.725, 5.346], [10.444, 8.277, 9.672], [8.033, 3.165, 10.113], [5.48, 3.565, 9.434], [9.003, 0.622, 8.002], [7.481, 0.161, 7.573], [2.718, 8.0, 12.057], [3.575, 4.465, 23.377], [4.725, 2.714, 23.802], [7.375, 8.014, 19.628], [3.862, 6.904, 17.065], [-0.096, 2.802, 18.538], [7.935, 7.174, 16.483], [9.974, 2.724, 23.806], [1.857, 7.479, 17.51], [3.435, 6.079, 19.097], [6.693, 4.123, 17.929], [2.282, 2.722, 23.752], [5.843, 6.134, 16.988], [5.045, 4.466, 21.988], [8.577, 2.352, 19.228], [9.04, 9.057, 15.711], [5.044, 7.967, 21.985], [9.971, 9.723, 23.8], [2.498, 4.335, 19.611], [7.529, 9.722, 23.751], [7.571, 7.971, 21.794], [5.046, 0.969, 21.983], [1.036, 6.395, 20.044], [2.28, 9.719, 23.748], [9.414, 4.603, 18.928], [3.563, 5.649, 15.434], [2.324, 0.974, 21.793], [1.061, 2.92, 20.133], [2.322, 7.973, 21.788], [0.099, 0.741, 18.678], [4.722, 9.718, 23.798], [4.719, 6.216, 23.8], [1.23, 4.497, 18.02], [5.099, 9.717, 17.484], [0.91, 9.724, 22.275], [4.118, 1.97, 17.223], [7.573, 4.47, 21.796], [9.97, 6.22, 23.802], [4.19, 8.369, 18.722], [7.528, 6.224, 23.751], [6.868, 8.554, 17.695], [6.163, 2.718, 22.276], [7.143, 1.05, 19.639], [0.913, 2.724, 22.277], [5.982, 1.074, 18.025], [6.6, 6.189, 20.128], [7.574, 0.973, 21.795], [6.293, 9.7, 20.124], [7.532, 2.721, 23.753], [0.039, 6.157, 18.231], [3.572, 7.967, 23.374], [8.823, 7.971, 23.379], [7.546, 4.324, 19.673], [6.159, 6.218, 22.276], [8.826, 4.47, 23.38], [2.278, 6.223, 23.744], [3.578, 0.968, 23.376], [8.606, 6.896, 18.491], [0.588, 8.556, 16.093], [6.161, 9.719, 22.276], [-0.206, 7.973, 21.989], [7.97, 5.266, 15.692], [6.303, 2.761, 20.232], [8.895, 9.743, 19.781], [3.723, 3.174, 18.734], [8.826, 0.973, 23.38], [2.519, 7.84, 19.657], [-0.204, 0.976, 21.989], [2.324, 4.468, 21.791], [0.908, 6.222, 22.273], [-0.167, 8.812, 18.036], [1.372, 8.28, 14.319], [-0.206, 4.472, 21.987], [-0.194, 9.852, 19.138], [5.901, 4.768, 17.109], [4.965, 0.783, 15.66], [5.773, 4.405, 12.71], [1.065, 1.52, 15.723], [8.614, 9.668, 13.244], [5.851, 0.488, 14.716], [1.07, 0.032, 16.067], [8.017, 9.253, 14.515], [0.545, 1.599, 14.243], [4.375, 8.47, 16.114], [0.98, 9.395, 20.079], [2.455, 2.139, 15.888], [5.029, 3.984, 16.302], [10.02, 6.787, 16.355], [6.798, 5.54, 12.609], [4.458, 4.719, 15.259], [6.415, 3.049, 12.342], [7.965, 4.083, 15.2], [4.684, 4.731, 11.649], [7.835, 2.969, 14.695], [7.276, 7.89, 14.635], [5.624, 0.759, 13.37], [3.462, 0.321, 17.878]]}, "run_times": ["melt and quench of 2 cells with the learned potential PET-MAD, 64 runs (168 atoms): 2,124 to 6,098 s each on 4 vCPUs (AMD EPYC, Intel Xeon).", "r²SCAN relaxation, 128 runs (168 atoms): 118 to 1,279 s each on 16 vCPUs (AMD EPYC, Intel Xeon).", "HSE06 single point, 4 runs (168 atoms): 417 to 1,063 s each on 16 vCPUs (AMD EPYC, Intel Xeon)."]}